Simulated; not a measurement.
{"formula": "Y3Ir2Cu", "space_group": "Pnma", "property": "relaxed structure and formation energy", "method": {"name": "r²SCAN", "program": "our DFT code", "known_error": "On alloys and other crystals with few anions or none in our tests, it missed measured formation enthalpies by 0.05 eV per atom and volumes by 1.5% on average. Its competing phases and elements may have used any of our builds. Put on one zero, their energies agreed within 0.13 meV per atom in nine of ten, but about one magnetic run in fifty ended in another state."}, "notes": ["A learned potential took the relaxation's first steps, and DFT finished it. No distortion of lower symmetry was looked for, except any that an order of spins or orbitals brings, so the crystal may be unstable against one.", "The values with spin–orbit coupling rest on a further run, with no atom moved. All the others leave it out. In our tests on six compounds, our DFT code and VASP differed by 0.01 eV per atom on average in the coupling's effect on the formation energy.", "The hull is built from a list of measured and predicted phases of these elements, in the same method. Most of those were relaxed by a learned potential and then loosely by DFT, which in a few left the potential's cell as it was.", "In our tests the cohesive energies of 22 transition metals missed by 0.4 eV per atom on average, and a compound carries its elements' errors in proportion.", "The states at the Fermi level are averaged over about 0.1 eV.", "A label such as Y1 counts that element's sites, in the structure's order.", "The formation energy is relative to hcp Y (ferromagnetic in r²SCAN, unlike the real metal; the moments lower that metal by about 40 meV per Y atom), fcc Ir and fcc Cu.", "Our list of phases has no other structure of this formula, so none was compared."], "values": {"formation_energy_eV_per_atom": -0.697, "energy_above_hull_meV_per_atom": 25, "cohesive_energy_eV_per_atom": 5.78, "band_gap_eV": 0.0, "states_at_fermi_level_per_eV_per_atom": 0.48, "unenhanced_sommerfeld_coefficient_mJ_per_K2_per_mol_of_atoms": 1.12, "density_g_per_cm3": 9.18, "volume_Å3_per_atom": 21.54, "magnetic_order": "none", "formation_energy_with_spin_orbit_eV_per_atom": -0.678, "band_gap_with_spin_orbit_eV": 0.0, "states_at_fermi_level_with_spin_orbit_per_eV_per_atom": 0.47, "dimensions_of_bonding": 3, "is_polar": false, "nearest_neighbours_Å": {"Ir–Cu": 2.52, "Y–Ir": 2.86, "Y–Cu": 2.87}, "neighbours": {"Y1": "5 Ir (2 at 2.90, 2 at 2.96 and 1 at 2.99 Å), 1 Cu at 2.94 Å and 4 Y (2 at 3.59 and 2 at 3.60 Å)", "Y2": "5 Ir (4 at 2.86 to 3.14 and 1 at 3.69 Å), 2 Cu at 2.87 Å and 5 Y (1 at 3.42, 2 at 3.58 and 2 at 3.60 Å)", "Y3": "3 Cu (1 at 2.88 and 2 at 2.96 Å), 5 Ir (2 at 2.92, 1 at 3.05 and 2 at 3.10 Å) and 6 Y at 3.42 to 3.79 Å", "Ir1": "1 Cu at 2.52 Å and 8 Y (7 at 2.90 to 3.10 and 1 at 3.69 Å)", "Ir2": "2 Cu at 2.52 Å (110° apart) and 7 Y at 2.86 to 3.14 Å", "Cu": "3 Ir at 2.52 Å and 6 Y at 2.87 to 2.96 Å"}, "shortest_distances_of_other_pairs_Å": {"Ir–Ir": 3.93}, "lowest_mixture_of_other_formulas": [{"formula": "Y4Ir3", "space_group": "R-3m", "share_of_atoms": 0.667, "formation_energy_eV_per_atom": -0.859, "structure_is_from": "Alexandria"}, {"formula": "Y2IrCu", "space_group": "P2_1/m", "share_of_atoms": 0.191, "formation_energy_eV_per_atom": -0.636, "structure_is_from": "Alexandria"}, {"formula": "YCu5", "space_group": "P6/mmm", "share_of_atoms": 0.143, "formation_energy_eV_per_atom": -0.194, "structure_is_from": "the Materials Project"}], "energy_above_that_mixture_meV_per_atom": 25}, "structure": {"cell": {"a": 11.281, "b": 4.13, "c": 11.096}, "sites": [["Y", "4c", 0.0496, 0.25, 0.1222], ["Y", "4c", 0.2046, 0.25, 0.8141], ["Y", "4c", 0.3811, 0.25, 0.0652], ["Ir", "4c", 0.3143, 0.25, 0.501], ["Ir", "4c", 0.483, 0.25, 0.811], ["Cu", "4c", 0.129, 0.25, 0.3745]], "relaxed_in": "r²SCAN", "before_relaxation": {"source": "a calculated one from the Alexandria database", "space_group": "Pnma", "cell": {"a": 11.357, "b": 4.164, "c": 11.118}, "sites": [["Y", "4c", 0.0483, 0.25, 0.1226], ["Y", "4c", 0.2051, 0.25, 0.8141], ["Y", "4c", 0.3799, 0.25, 0.0659], ["Ir", "4c", 0.3152, 0.25, 0.5024], ["Ir", "4c", 0.4838, 0.25, 0.8111], ["Cu", "4c", 0.1287, 0.25, 0.3759]]}}, "notes_on_the_results": {"notes": ["The relaxed crystal is itself among the listed phases, one from Alexandria.", "No lower state came from starting with parallel or opposed spins."]}, "run_times": {"relaxation_and_ground_state": ["The learned potential PET-MAD, first guess at the structure, which DFT may not use (24 atoms): 19 s on 4 vCPUs (AMD EPYC).", "Our DFT code, r²SCAN single point, 12 runs (24 atoms): from 21 s (84 k-points, light settings) to 3.2 min (192 k-points) on 4 vCPUs, summing to 18 min.", "Our DFT code, r²SCAN single point, 4 runs (spin-polarised, light settings): from 20 s (24 atoms, 84 k-points) to 73 s (48 atoms, 54 k-points) on 16 vCPUs (AMD EPYC), summing to 2.8 min.", "Our DFT code, r²SCAN single point (24 atoms, 84 k-points, spin-polarised, light settings): 3 s on one H100 GPU.", "Our DFT code, r²SCAN relaxation (24 atoms, 84 k-points, 7 steps): 41 s on 16 vCPUs (AMD EPYC).", "Our DFT code, r²SCAN single point with band energies (24 atoms, 90 k-points, bands at 111 k-points): 4 s on one H100 GPU.", "Our DFT code, r²SCAN single point with density of states (24 atoms, 63 k-points, 504-point k-mesh for the density of states): 36 s on 16 vCPUs (AMD EPYC).", "Our DFT code, r²SCAN+SOC single point with density of states (24 atoms, 63 k-points, 504-point k-mesh for the density of states): 2.3 min on 16 vCPUs (AMD EPYC).", "Together these used 2.9 vCPU-hours and 7 s of an H100."]}}